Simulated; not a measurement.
{"formula": "NdEr3S6", "space_group": "P2_1/m", "property": "infrared spectrum", "method": {"name": "r²SCAN, from the harmonic vibrations at Γ and the Born charges", "program": "our DFT code", "known_error": "In our tests of r²SCAN on 200 measured infrared and Raman lines of 41 crystals, half of the frequencies were within 1.6% and nine in ten within 7%, soft ones worst, but no intensity was compared with a measurement; none of those tests used our PAW files with 4f in the core."}, "notes": ["By symmetry, the optical modes are 20Ag + 10Bg, seen in Raman spectra alone; and 9Au + 18Bu, seen in infrared spectra alone.", "Only a few kinds of bond are examined in naming a mode's motion, so it may also stretch others.", "The lines are at their harmonic, transverse frequencies. Stability away from Γ wasn't calculated. Intensities are areas, averaged over directions and for a mole of the formula as it's written. A relative one has the largest as 100, and is null where symmetry forbids the line. Brackets give the direction of the field that is absorbed. Only the main shares of the kinetic energy are given.", "The remaining notes are on the crystal's structure and ground state.", "Nd and Er are calculated as trivalent, with their 4f electrons held in the core, so those moments and levels are left out. Their PAW files are pslibrary's, regenerated with an added f projector that was set by agreement with VASP.", "The gap in r²SCAN is typically 20 to 30% too narrow, by our tests."], "values": {"infrared_active_lines": 27, "strongest_line_cm-1": 187, "its_intensity_km_per_mol": 1503, "total_intensity_km_per_mol": 4854, "highest_polar_longitudinal_frequency_cm-1": 354, "lines": [{"frequency_cm-1": 43, "symmetry": "Au (∥ b)", "relative_intensity": 0, "raman_active": false, "kinetic_energy": "Er 79%, S 18%"}, {"frequency_cm-1": 59, "symmetry": "Au (∥ b)", "relative_intensity": 0, "raman_active": false, "kinetic_energy": "Er 88%"}, {"frequency_cm-1": 62, "symmetry": "Bg", "relative_intensity": null, "raman_active": true, "kinetic_energy": "Er 89%"}, {"frequency_cm-1": 62, "symmetry": "Ag", "relative_intensity": null, "raman_active": true, "kinetic_energy": "Er 75%, Nd 16%"}, {"frequency_cm-1": 65, "symmetry": "Bu (⊥ b)", "relative_intensity": 0, "raman_active": false, "kinetic_energy": "Er 74%"}, {"frequency_cm-1": 67, "symmetry": "Bg", "relative_intensity": null, "raman_active": true, "kinetic_energy": "Er 86%"}, {"frequency_cm-1": 70, "symmetry": "Bu (⊥ b)", "relative_intensity": 0, "raman_active": false, "kinetic_energy": "Er 68%, Nd 23%"}, {"frequency_cm-1": 71, "symmetry": "Ag", "relative_intensity": null, "raman_active": true, "kinetic_energy": "Er 84%"}, {"frequency_cm-1": 72, "symmetry": "Bg", "relative_intensity": null, "raman_active": true, "kinetic_energy": "Er 79%"}, {"frequency_cm-1": 76, "symmetry": "Au (∥ b)", "relative_intensity": 0, "raman_active": false, "kinetic_energy": "Nd 70%, Er 25%"}, {"frequency_cm-1": 80, "symmetry": "Bg", "relative_intensity": null, "raman_active": true, "kinetic_energy": "Nd 78%, Er 19%"}, {"frequency_cm-1": 82, "symmetry": "Ag", "relative_intensity": null, "raman_active": true, "kinetic_energy": "Er 76%"}, {"frequency_cm-1": 98, "symmetry": "Bu (⊥ b)", "relative_intensity": 0, "raman_active": false, "kinetic_energy": "Er 65%, Nd 22%"}, {"frequency_cm-1": 101, "symmetry": "Ag", "relative_intensity": null, "raman_active": true, "kinetic_energy": "Er 56%, Nd 31%"}, {"frequency_cm-1": 113, "symmetry": "Ag", "relative_intensity": null, "raman_active": true, "kinetic_energy": "Er 87%"}, {"frequency_cm-1": 118, "symmetry": "Bu (⊥ b)", "relative_intensity": 2, "raman_active": false, "kinetic_energy": "Er 77%"}, {"frequency_cm-1": 126, "symmetry": "Ag", "relative_intensity": null, "raman_active": true, "kinetic_energy": "Nd 62%, Er 32%"}, {"frequency_cm-1": 126, "symmetry": "Bu (⊥ b)", "relative_intensity": 0, "raman_active": false, "kinetic_energy": "Er 47%, Nd 39%"}, {"frequency_cm-1": 127, "symmetry": "Ag", "relative_intensity": null, "raman_active": true, "kinetic_energy": "Er 65%, Nd 25%"}, {"frequency_cm-1": 134, "symmetry": "Bu (⊥ b)", "relative_intensity": 1, "raman_active": false, "kinetic_energy": "Er 63%, Nd 25%"}, {"frequency_cm-1": 151, "symmetry": "Ag", "relative_intensity": null, "raman_active": true, "kinetic_energy": "Er 52%, S 26%, Nd 22%"}, {"frequency_cm-1": 175, "symmetry": "Ag", "relative_intensity": null, "raman_active": true, "kinetic_energy": "S 75%, Er 16%"}, {"frequency_cm-1": 179, "symmetry": "Bu (⊥ b)", "relative_intensity": 35, "raman_active": false, "kinetic_energy": "S 81%"}, {"frequency_cm-1": 182, "symmetry": "Bu (⊥ b)", "relative_intensity": 48, "raman_active": false, "kinetic_energy": "S 82%", "motion": "stretches Er–S"}, {"frequency_cm-1": 187, "symmetry": "Au (∥ b)", "relative_intensity": 100, "raman_active": false, "kinetic_energy": "S 79%", "motion": "stretches Er–S"}, {"frequency_cm-1": 188, "symmetry": "Au (∥ b)", "relative_intensity": 4, "raman_active": false, "kinetic_energy": "S 89%", "motion": "stretches Er–S"}, {"frequency_cm-1": 199, "symmetry": "Ag", "relative_intensity": null, "raman_active": true, "kinetic_energy": "S 90%", "motion": "stretches Er–S"}, {"frequency_cm-1": 202, "symmetry": "Bg", "relative_intensity": null, "raman_active": true, "kinetic_energy": "S 93%", "motion": "stretches Er–S"}, {"frequency_cm-1": 204, "symmetry": "Bu (⊥ b)", "relative_intensity": 16, "raman_active": false, "kinetic_energy": "S 91%", "motion": "stretches Er–S"}, {"frequency_cm-1": 205, "symmetry": "Au (∥ b)", "relative_intensity": 2, "raman_active": false, "kinetic_energy": "S 90%", "motion": "stretches Er–S"}, {"frequency_cm-1": 210, "symmetry": "Bu (⊥ b)", "relative_intensity": 36, "raman_active": false, "kinetic_energy": "S 88%", "motion": "stretches Er–S"}, {"frequency_cm-1": 216, "symmetry": "Ag", "relative_intensity": null, "raman_active": true, "kinetic_energy": "S 87%", "motion": "stretches Er–S"}, {"frequency_cm-1": 217, "symmetry": "Bg", "relative_intensity": null, "raman_active": true, "kinetic_energy": "S 96%", "motion": "stretches Er–S"}, {"frequency_cm-1": 219, "symmetry": "Bg", "relative_intensity": null, "raman_active": true, "kinetic_energy": "S 95%", "motion": "stretches Er–S"}, {"frequency_cm-1": 222, "symmetry": "Au (∥ b)", "relative_intensity": 4, "raman_active": false, "kinetic_energy": "S 93%", "motion": "stretches Er–S"}, {"frequency_cm-1": 223, "symmetry": "Ag", "relative_intensity": null, "raman_active": true, "kinetic_energy": "S 92%", "motion": "stretches Er–S"}, {"frequency_cm-1": 227, "symmetry": "Bu (⊥ b)", "relative_intensity": 29, "raman_active": false, "kinetic_energy": "S 86%", "motion": "stretches Er–S"}, {"frequency_cm-1": 228, "symmetry": "Bg", "relative_intensity": null, "raman_active": true, "kinetic_energy": "S 98%", "motion": "stretches Er–S"}, {"frequency_cm-1": 230, "symmetry": "Au (∥ b)", "relative_intensity": 0, "raman_active": false, "kinetic_energy": "S 96%", "motion": "stretches Er–S"}, {"frequency_cm-1": 234, "symmetry": "Bu (⊥ b)", "relative_intensity": 19, "raman_active": false, "kinetic_energy": "S 90%", "motion": "stretches Er–S"}, {"frequency_cm-1": 237, "symmetry": "Ag", "relative_intensity": null, "raman_active": true, "kinetic_energy": "S 98%"}, {"frequency_cm-1": 247, "symmetry": "Bg", "relative_intensity": null, "raman_active": true, "kinetic_energy": "S 93%", "motion": "stretches Er–S"}, {"frequency_cm-1": 249, "symmetry": "Ag", "relative_intensity": null, "raman_active": true, "kinetic_energy": "S 96%"}, {"frequency_cm-1": 250, "symmetry": "Au (∥ b)", "relative_intensity": 5, "raman_active": false, "kinetic_energy": "S 95%", "motion": "stretches Er–S"}, {"frequency_cm-1": 252, "symmetry": "Bg", "relative_intensity": null, "raman_active": true, "kinetic_energy": "S 94%", "motion": "stretches Er–S"}, {"frequency_cm-1": 253, "symmetry": "Bu (⊥ b)", "relative_intensity": 5, "raman_active": false, "kinetic_energy": "S 93%", "motion": "stretches Er–S"}, {"frequency_cm-1": 257, "symmetry": "Ag", "relative_intensity": null, "raman_active": true, "kinetic_energy": "S 98%", "motion": "stretches Er–S"}, {"frequency_cm-1": 267, "symmetry": "Ag", "relative_intensity": null, "raman_active": true, "kinetic_energy": "S 92%", "motion": "stretches Er–S"}, {"frequency_cm-1": 282, "symmetry": "Bu (⊥ b)", "relative_intensity": 0, "raman_active": false, "kinetic_energy": "S 98%", "motion": "stretches Er–S"}, {"frequency_cm-1": 289, "symmetry": "Bu (⊥ b)", "relative_intensity": 0, "raman_active": false, "kinetic_energy": "S 90%", "motion": "stretches Er–S"}, {"frequency_cm-1": 296, "symmetry": "Ag", "relative_intensity": null, "raman_active": true, "kinetic_energy": "S 96%", "motion": "stretches Er–S"}, {"frequency_cm-1": 300, "symmetry": "Bu (⊥ b)", "relative_intensity": 0, "raman_active": false, "kinetic_energy": "S 93%"}, {"frequency_cm-1": 306, "symmetry": "Ag", "relative_intensity": null, "raman_active": true, "kinetic_energy": "S 96%", "motion": "stretches Er–S"}, {"frequency_cm-1": 309, "symmetry": "Bu (⊥ b)", "relative_intensity": 6, "raman_active": false, "kinetic_energy": "S 94%", "motion": "stretches Er–S"}, {"frequency_cm-1": 337, "symmetry": "Bu (⊥ b)", "relative_intensity": 8, "raman_active": false, "kinetic_energy": "S 97%", "motion": "stretches Er–S"}, {"frequency_cm-1": 337, "symmetry": "Ag", "relative_intensity": null, "raman_active": true, "kinetic_energy": "S 96%", "motion": "stretches Er–S"}, {"frequency_cm-1": 348, "symmetry": "Ag", "relative_intensity": null, "raman_active": true, "kinetic_energy": "S 95%", "motion": "stretches Er–S"}]}, "structure": {"cell": {"a": 10.992, "b": 3.952, "c": 11.262, "beta": 108.85}, "sites": [["Nd", "2e", 0.0492, 0.25, 0.1952], ["Er", "2e", 0.1614, 0.25, 0.5868], ["Er", "2e", 0.4412, 0.25, 0.3328], ["Er", "2e", 0.6801, 0.25, 0.0019], ["S", "2e", 0.1186, 0.25, 0.9635], ["S", "2e", 0.3944, 0.25, 0.5584], ["S", "2e", 0.4777, 0.25, 0.1117], ["S", "2e", 0.7343, 0.25, 0.7719], ["S", "2e", 0.8027, 0.25, 0.2513], ["S", "2e", 0.9182, 0.25, 0.5932]], "relaxed_in": "r²SCAN", "starting_structure": "a calculated one from the Materials Project"}, "ground_state": {"method": "r²SCAN", "program": "our DFT code", "energy_above_hull_meV_per_atom": 0, "magnetic_order_without_4f_moments": "none"}, "notes_on_the_results": {"notes": ["The Born charges, as means over directions and each element's atoms, are 3.88 for Nd, 3.86 for Er and −2.58 for S. A line's dipole needn't follow from the mean Born charges, since their principal values run from 3.06 to 4.59 for Er and from −3.28 to −1.81 for S."]}, "run_times": {"this_property": ["Our DFT code, r²SCAN DFPT Γ-point phonons, permittivity and Born charges with their ground state (20 atoms, 48 k-points, 336-point k-mesh for the field's response in a reduced basis): 34 min on 16 vCPUs (Intel Xeon)."]}}